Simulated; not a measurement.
{"formula": "SnSe2", "space_group": "I-42d", "property": "effective masses", "method": {"name": "r²SCAN+rVV10 without spin–orbit coupling or phonons, as the bare bands' conductivity masses, averaged over each edge's carriers at 300 K", "program": "The DFT code and BoltzTraP2 26.3.1", "known_error": "In our tests against HSE06 with spin–orbit coupling, r²SCAN's mean masses were 8% off for the electrons of 12 semiconductors and 13% off for the holes of nine, which were mostly too light."}, "notes": ["A carrier's mass is the harmonic mean over directions.", "The distance to the next band is the least at one k-point, among the states within 0.1 eV of the edge.", "Spin–orbit coupling on its heavy atoms can change the masses markedly.", "The remaining notes are on the crystal's structure and ground state.", "The gap in r²SCAN+rVV10 is typically 20 to 30% too narrow, by our tests."], "structure": {"cell": {"a": 5.818, "c": 10.801}, "sites": [["Sn", "4a", 0, 0, 0], ["Se", "8d", 0.2739, 0.25, 0.125]], "relaxed_in": "r²SCAN+rVV10", "starting_structure": "a calculated one from the Alexandria database"}, "values": {"electron_mass_mₑ": 0.24, "electron_masses_by_direction_mₑ": {"in the ab plane": 0.23, "along c": 0.26}, "electron_density_of_states_mass_mₑ": 0.22, "effective_density_of_conduction_states_at_300_K_per_cm3": 2.6e+18, "conduction_bottom_at": "Γ", "distance_to_the_next_conduction_band_eV": 0.7, "hole_mass_mₑ": 0.83, "hole_masses_by_direction_mₑ": {"in the ab plane": 0.98, "along c": 0.63}, "hole_density_of_states_mass_mₑ": 0.93, "effective_density_of_valence_states_at_300_K_per_cm3": 2.2e+19, "valence_top_at": "Γ", "distance_to_the_next_valence_band_eV": 0.11}, "measured": ["Measured on SnSe2 (trigonal, P-3m1): electron mass 0.4 m_e.", "Measured on SnSe2 (trigonal, P-3m1): electron mass 2.9 m_e (density-of-states).", "Measured on SnSe2 (P-3m1): electron mass 0.4 m_e (single crystal, effective mass, n-type, uncertainty 0.2)."], "ground_state": {"method": "r²SCAN+rVV10", "program": "dft", "energy_above_hull_meV_per_atom": 67, "magnetic_order": "none"}, "notes_on_the_results": {"notes": ["The remaining notes are on the crystal's structure and ground state.", "The crystal lies 67 meV per atom above another structure of this formula, a measured one (COD 1548807) in space group P-3m1."]}, "run_times": {"this_property": ["r²SCAN+rVV10 single point with band energies, 2 runs (6 atoms, 75 k-points): 13 s (bands at 38 k-points) and 17 s (bands at 76 k-points) on 4 vCPUs (AMD EPYC).", "r²SCAN+rVV10 single point with band energies, 4 runs (6 atoms, 75 k-points): from 11 s (bands at 198 k-points) to 16 s (bands at 320 k-points) on 16 vCPUs (AMD EPYC), summing to 57 s.", "BoltzTraP2, band interpolation and Boltzmann transport (6 atoms, 5 bands, 540 irreducible k-points): 15 s on 4 vCPUs (AMD EPYC).", "Together these used 18 vCPU-minutes."]}}